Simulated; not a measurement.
{"material": "amorphous Sb₄₀As₂₀Te₄₀", "nominal_atomic_percent": {"As": 20.0, "Sb": 40.0, "Te": 40.0}, "how_its_cells_were_made": "A learned potential (a NEP) cooled 6 melts of about 100 atoms (starting temperature 1200 K) at 0.7 to 2.1 K/ps, under 0.3 GPa, and another, PET-MAD, annealed them. VASP, in r²SCAN+rVV10 without spin, then relaxed each glass's atoms and volume at 0 K. The melts were cooled under a load, which was chosen to bring six trial glasses near their measured densities. So fast a quench leaves more disorder than a real glass has, and the composition may really crystallise or unmix.", "cell": "Number 5 of 6. One cell's values scatter about the glass's.", "atoms_in_the_cell": {"As": 20, "Sb": 40, "Te": 40}, "structure": {"method": "A learned potential's quench, last relaxed in r²SCAN+rVV10 by our DFT code.", "cubic_cell_side_angstrom": 15.003, "positions_angstrom": {"As": [[11.73, 11.33, 11.43], [14.26, 0.32, 6.27], [9.4, 0.23, 8.91], [10.19, 11.71, 13.38], [9.28, 7.75, 8.03], [13.98, 5.84, 11.04], [9.76, 2.13, 10.49], [13.14, 0.47, 4.09], [10.94, 10.44, 5.28], [5.05, 13.05, 0.52], [12.18, 2.62, 7.34], [0.56, 4.59, 14.97], [12.69, 7.62, 9.9], [0.18, 13.18, 5.42], [10.08, 3.21, 4.03], [2.04, 5.42, 13.23], [3.52, 6.29, 14.98], [10.77, 6.11, 9.26], [7.47, 6.76, 9.47], [14.74, 1.18, 13.02]], "Sb": [[3.54, 2.87, 13.21], [6.27, 1.95, 10.53], [5.63, 9.99, 14.2], [1.08, 14.18, 3.11], [6.98, 13.5, 9.79], [9.7, 1.79, 6.59], [4.74, 0.62, 1.37], [9.05, 5.91, 6.03], [11.72, 9.18, 1.3], [8.29, 12.22, 5.91], [13.15, 0.29, 10.94], [2.71, 14.68, 10.96], [1.29, 2.87, 3.55], [2.92, 6.64, 3.73], [10.81, 0.84, 12.63], [12.8, 8.77, 6.29], [12.25, 2.9, 9.99], [2.28, 8.47, 0.87], [12.61, 11.08, 3.3], [0.65, 7.31, 7.33], [3.48, 7.07, 6.62], [1.03, 7.4, 11.7], [13.46, 3.46, 13.7], [2.9, 10.07, 13.44], [12.74, 3.11, 3.75], [9.68, 0.97, 2.64], [1.41, 2.28, 11.28], [5.66, 3.64, 5.82], [1.09, 9.76, 8.83], [5.7, 10.59, 8.34], [14.68, 6.9, 0.97], [2.39, 13.37, 6.87], [11.76, 8.65, 12.24], [9.05, 5.15, 12.48], [5.05, 12.02, 2.99], [7.83, 12.94, 3.1], [9.32, 8.58, 4.17], [2.5, 12.64, 14.74], [10.05, 4.62, 1.47], [6.85, 4.64, 14.36]], "Te": [[5.2, 4.43, 11.16], [8.69, 2.43, 0.02], [8.75, 13.79, 12.65], [6.09, 13.63, 7.01], [2.18, 1.13, 0.3], [8.52, 7.84, 11.65], [10.94, 14.44, 4.99], [4.15, 0.95, 8.9], [11.07, 6.12, 14.17], [8.07, 3.88, 7.85], [3.91, 4.01, 3.28], [11.65, 6.95, 3.01], [0.28, 5.61, 3.8], [9.03, 9.94, 1.7], [14.38, 8.72, 13.57], [12.89, 2.0, 1.11], [12.01, 5.24, 7.06], [5.43, 9.36, 1.96], [11.36, 13.41, 0.0], [5.4, 7.24, 13.39], [0.71, 13.78, 9.11], [0.58, 5.08, 9.08], [8.42, 11.13, 9.34], [13.82, 12.23, 15.0], [2.84, 10.53, 6.72], [7.66, 6.03, 1.66], [1.65, 11.55, 2.23], [11.48, 13.91, 8.41], [4.63, 11.98, 10.68], [3.58, 4.43, 7.55], [6.93, 9.77, 5.55], [13.62, 10.86, 8.05], [7.25, 0.66, 3.93], [1.08, 2.25, 6.32], [3.67, 0.03, 3.97], [14.02, 12.32, 12.21], [5.2, 8.01, 9.42], [5.39, 0.62, 12.86], [14.7, 9.44, 4.31], [6.29, 6.27, 5.14]]}}, "density": {"method": "The volume that VASP's r²SCAN+rVV10 gave after the learned potential's quench.", "known_error": "It was about 4% under the measured density in 32 chalcogenide glasses and films.", "g_per_cm3": 5.64}, "thermal_conductivity": {"method": "Calculated by the harmonic theory of Allen and Feldman, in r²SCAN+rVV10 without spin, by our plane-wave PAW DFT code. That relaxed the cell's atoms again at its volume, to 0.003 eV/Å, and found its force constants by perturbation theory, at 300 eV and Γ. They were interpolated to 4×4×4 wavevectors. The long-ranged forces of the Born charges are left out in this cell, where the filled and empty levels at that k-point, which may be a defect's, lie within 0.5 eV, and the levels there are smeared by 0.05 eV. A mode's diffusivity sums its couplings to the others by the heat flux, and we gave that sum's delta function a Gaussian's standard deviation of 0.29 meV, which is four spacings of the lower half of the modes. The modes have Bose–Einstein statistics, and the structure is frozen at every temperature. Anharmonicity, the long free paths of sound waves, any electrons' heat and a film's interfaces are left out.", "known_error": "It usually reads low, and it failed its check on changes. For about 35 chalcogenide glasses and films at room temperature, it gave a median of about 0.75 of the measured value, and 0.6 to 1.15 for eight in ten. Most bulk selenides read about 0.7, as did Ge₂Sb₂Te₅, the best-measured film, while one laboratory's films and two Te-rich glasses mostly read high. It followed the changes among bulk Ge–Ga–Se glasses, but among like tellurides it did worse than assuming none. Other temperatures are unchecked, and many such glasses soften or crystallise below 600 K.", "at_300_k_w_per_m_k": 0.13, "along_x_y_and_z_at_300_k_w_per_m_k": [0.132, 0.131, 0.128], "by_temperature_w_per_m_k": {"100 K": 0.123, "150 K": 0.127, "200 K": 0.129, "250 K": 0.13, "300 K": 0.13, "400 K": 0.131, "500 K": 0.131, "600 K": 0.131}}, "notes_on_the_results": {"remarks": ["3 of the 6 melts showed Bragg peaks at first, and ended amorphous only when cooled again, faster."]}, "run_times": ["r²SCAN+rVV10 relaxation, perturbation theory and Allen–Feldman sums in our DFT code (100 atoms): 2,919 s on 16 vCPUs (AMD EPYC)."]}